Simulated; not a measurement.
{"formula": "CuNbS3", "space_group": "Pnma", "property": "point defect", "of": {"defect": "Cu vacancy"}, "method": {"name": "HSE06 supercell at one k-point, with the atoms held where r²SCAN left them after a search in PBEsol, and corrected for its size", "program": "VASP 6.6.1, with our DFT code for the band gap and the permittivities, and pydefect 0.10.1 for the correction"}, "notes": ["The remaining notes are on the crystal's structure and ground state.", "r²SCAN puts Cu's and Ag's filled d levels too high, so such a compound's gap is typically 0.6 to 1.1 eV too narrow, and can close."], "caution": "Some of these results are doubtful; see the notes after them.", "structure": {"cell": {"a": 9.542, "b": 3.512, "c": 11.926}, "sites": [["Cu", "4c", 0.2287, 0.25, 0.2132], ["Nb", "4c", 0.3944, 0.25, 0.8657], ["S", "4c", 0.277, 0.25, 0.3988], ["S", "4c", 0.4182, 0.25, 0.0986], ["S", "4c", 0.4157, 0.25, 0.6748]], "relaxed_in": "r²SCAN", "starting_structure": "a calculated one from the Open Quantum Materials Database"}, "values": {"host_band_gap_eV": 1.01, "stable_charges": [1, -1], "transition_levels": [{"charges": "+1/-1", "above_valence_band_eV": 0.14, "below_conduction_band_eV": 0.87}]}, "ground_state": {"method": "r²SCAN", "program": "our DFT code", "energy_above_hull_meV_per_atom": 0, "magnetic_order": "none"}, "notes_on_the_results": {"notes": ["Charges from +1 to −1 were calculated, in a supercell of 60 atoms whose images lie 9.5 Å apart. There, at one mean-value k-point, away from Γ, VASP relaxed seven defect structures with PBEsol, and then, with r²SCAN, the best at each charge that the defect held. A relaxation stops, often at its first step in the second functional, once it is predicted to gain under 4 meV more in the first or 8 meV in the second, and that gain is counted. One that runs out of steps may have up to 50 meV left. The size correction (after Kumagai and Oba) uses a static permittivity of 9 to 55 by axis, from our DFT code's perturbation theory with r²SCAN. That functional gives this crystal a direct gap of only 0.54 eV, so the permittivity is a rough one, from a coarse k-mesh that avoids the points of high symmetry.", "VASP then ran HSE06 on three of the defect's structures and on the perfect cell, with the atoms held. Those are the states that were stable in r²SCAN or might become so, and the hybrid hasn't tested any other charge. The valence-band top is the perfect cell's highest level, moved by r²SCAN's step from its k-point to the true top, and the gap of 1.0 eV is HSE06's by our DFT code.", "As the Fermi level rises through the gap, the defect's charge goes from +1 to −1. (+1/−1) lies 0.14 eV above the valence-band top and 0.87 eV below the conduction-band bottom. It takes more than one electron at once (negative U), and there the charge 0 lies 0.10 eV higher by a hydrogen-like estimate.", "Counting from the valence-band top, the study from r²SCAN's energies, in the same gap, has (+1/−1) at 0.09 eV.", "At a charge of −1, its 4 nearest S (at first 2.27 Å away) move about 0.05 Å inwards. At a charge of +1, its 4 nearest S (at first 2.27 Å away) move by up to 0.3 Å outwards and 0.7 Å inwards, and two S have formed a bond of 2.04 Å."], "on_the_method": {"known_error": "This sort of defect wasn't checked systematically, but donors' levels deeper than 0.1 eV were 0.3 eV from measured ones on average, and anion vacancies' 0.5 eV."}}, "run_times": {"this_property": ["Our DFT code, r²SCAN single point (20 atoms, 24 k-points): 18 s on 4 vCPUs (Intel Xeon).", "Our DFT code, HSE06 single point with band energies (20 atoms, 48 k-points, bands at 3 k-points): 2.5 min on 32 vCPUs (Intel Xeon).", "Our DFT code, r²SCAN single point with band energies (20 atoms, 48 k-points, bands at 4 k-points): 21 s on 4 vCPUs (Intel Xeon).", "Our DFT code, r²SCAN DFPT permittivity and Born charges with their ground state (20 atoms, 24 k-points): 5.8 min on 16 vCPUs (Intel Xeon).", "Our DFT code, r²SCAN DFPT Γ-point phonons with their ground state (20 atoms, 24 k-points): 45 min on 16 vCPUs (Intel Xeon).", "pydefect, finite-size charge corrections, 8 runs: 2 to 3 s each on 4 vCPUs, summing to 18 s.", "Its runs, timed or not, include those on the perfect crystal, and the semilocal search for the defect's structures."]}}